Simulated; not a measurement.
{"formula": "La4GeAsTe2", "space_group": "P2/m", "property": "relaxed structure and formation energy", "method": {"name": "r²SCAN+rVV10", "program": "dft"}, "notes": ["A learned potential took the relaxation's first steps, and DFT finished it. No distortion of lower symmetry was looked for, except any that an order of spins or orbitals brings, so the crystal may be unstable against one.", "The values with spin–orbit coupling rest on a further run, with no atom moved. All the others leave it out.", "The hull is built from a list of measured and predicted phases of these elements, in the same method. Most of those were relaxed by a learned potential and then loosely by DFT, which in a few left the potential's cell as it was.", "The states at the Fermi level are averaged over about 0.1 eV.", "A label such as La1 counts that element's sites, in the structure's order.", "Our list of phases has no other structure of this formula, so none was compared."], "structure": {"cell": {"a": 7.714, "b": 4.459, "c": 7.872, "beta": 109.03}, "sites": [["La", "2m", 0.2567, 0, 0.7758], ["La", "2n", 0.2398, 0.5, 0.225], ["Ge", "1a", 0, 0, 0], ["As", "1e", 0.5, 0.5, 0], ["Te", "1f", 0, 0.5, 0.5], ["Te", "1g", 0.5, 0, 0.5]], "relaxed_in": "r²SCAN+rVV10", "before_relaxation": {"source": "a calculated one from the Alexandria database", "space_group": "P2/m", "cell": {"a": 7.743, "b": 4.474, "c": 7.882, "beta": 109.12}, "sites": [["La", "2m", 0.2568, 0, 0.7752], ["La", "2n", 0.2405, 0.5, 0.2258], ["Ge", "1a", 0, 0, 0], ["As", "1e", 0.5, 0.5, 0], ["Te", "1f", 0, 0.5, 0.5], ["Te", "1g", 0.5, 0, 0.5]]}}, "values": {"formation_energy_eV_per_atom": -1.716, "energy_above_hull_meV_per_atom": 0, "cohesive_energy_eV_per_atom": 5.35, "band_gap_eV": 0.0, "states_at_fermi_level_per_eV_per_atom": 0.3, "unenhanced_sommerfeld_coefficient_mJ_per_K2_per_mol_of_atoms": 0.71, "density_g_per_cm3": 6.22, "volume_Å3_per_atom": 31.99, "magnetic_order": "none", "formation_energy_with_spin_orbit_eV_per_atom": -1.715, "band_gap_with_spin_orbit_eV": 0.0, "states_at_fermi_level_with_spin_orbit_per_eV_per_atom": 0.3, "dimensions_of_bonding": 3, "is_polar": false, "nearest_neighbours_Å": {"La–Ge": 3.05, "La–As": 3.07, "La–Te": 3.27}, "neighbours": {"La1": "1 Ge at 3.05 Å, 2 As at 3.07 Å and 3 Te (2 at 3.29 and 1 at 3.30 Å)", "La2": "2 Ge at 3.06 Å, 1 As at 3.08 Å and 3 Te (1 at 3.27 and 2 at 3.29 Å)", "Ge": "6 La (2 at 3.05 and 4 at 3.06 Å) [octahedron, angles 87 to 93°]", "As": "6 La (4 at 3.07 and 2 at 3.08 Å)", "Te1": "6 La (2 at 3.27 and 4 at 3.29 Å)", "Te2": "6 La (4 at 3.29 and 2 at 3.30 Å)"}, "lowest_mixture_of_other_formulas": [{"formula": "La6Ge2AsTe3", "space_group": "C2/m", "share_of_atoms": 0.5, "formation_energy_eV_per_atom": -1.646, "structure_is_from": "Alexandria"}, {"formula": "La6GeAs2Te3", "space_group": "C2/m", "share_of_atoms": 0.5, "formation_energy_eV_per_atom": -1.78, "structure_is_from": "Alexandria"}], "energy_above_that_mixture_meV_per_atom": -3}, "notes_on_the_results": {"notes": ["Through its 2 As and 3 Te, La1 shares edges with 8 La, and corners with 9 La (La–As/Te–La 85 to 180°). Through its 1 As and 3 Te, La2 shares edges with 5 La, and corners with 10 La (La–As/Te–La 85 to 180°). That count leaves out Ge.", "The formation energy is relative to double hcp La, diamond Ge, grey As and trigonal Te.", "The relaxed crystal is itself among the listed phases, one from Alexandria.", "No lower state came from starting with parallel spins."], "on_the_method": {"known_error": "On compounds with a large volume per atom in our tests, it missed measured formation enthalpies by 0.06 eV per atom and volumes by 1.7% on average. Its competing phases and elements may have used any of our builds. Put on one zero, their energies agreed within 0.13 meV per atom in nine of ten, but about one magnetic run in fifty ended in another state."}}, "run_times": {"relaxation_and_ground_state": ["The learned potential PET-MAD, first guess at the structure, which DFT may not use (8 atoms): 13 s on 4 vCPUs (AMD EPYC).", "r²SCAN+rVV10 single point, 2 runs (8 atoms): 13 s (120 k-points, light settings) and 19 s (36 k-points, spin-polarised) on 4 vCPUs (AMD EPYC).", "r²SCAN+rVV10 single point, 3 runs (8 atoms): from 7 s (120 k-points, spin-polarised, light settings) to 14 s (336 k-points) on 16 vCPUs (AMD EPYC), summing to 31 s.", "r²SCAN+rVV10 relaxation (8 atoms, 144 k-points, 4 steps): 10 s on 16 vCPUs (AMD EPYC).", "r²SCAN+rVV10 single point with band energies (8 atoms, 168 k-points, bands at 265 k-points): 17 s on 16 vCPUs (AMD EPYC).", "r²SCAN+rVV10 single point with density of states (8 atoms, 80 k-points, 640-point k-mesh for the density of states): 11 s on 16 vCPUs (AMD EPYC).", "r²SCAN+rVV10+SOC single point with density of states (8 atoms, 80 k-points, 640-point k-mesh for the density of states): 46 s on 16 vCPUs (AMD EPYC).", "Together these used 34 vCPU-minutes."]}}